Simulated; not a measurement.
{"formula": "PdP2", "space_group": "Pa-3", "property": "effective masses", "method": {"name": "r²SCAN without spin–orbit coupling or phonons, as the bare bands' conductivity masses, averaged over each edge's carriers at 300 K", "program": "The DFT code and BoltzTraP2 26.3.1"}, "notes": ["The distance to the next band is the least at one k-point, among the states within 0.1 eV of the edge.", "Coordinates of k are in the reciprocal axes of the conventional cell."], "caution": "Some of these results are doubtful; see the notes after them.", "values": {"electron_mass_mₑ": 0.16, "electron_density_of_states_mass_mₑ": 0.47, "effective_density_of_conduction_states_at_300_K_per_cm3": 8.1e+18, "conduction_bottom_at": "R", "distance_to_the_next_conduction_band_eV": 0.0, "hole_mass_mₑ": 0.19, "hole_density_of_states_mass_mₑ": 1.1, "effective_density_of_valence_states_at_300_K_per_cm3": 3e+19, "valence_top_at": "near k = (0.39, 0, 0.38)", "distance_to_the_next_valence_band_eV": 0.62}, "structure": {"cell": {"a": 5.741}, "sites": [["Pd", "4a", 0, 0, 0], ["P", "8c", 0.3907, 0.3907, 0.3907]], "relaxed_in": "r²SCAN", "starting_structure": "a calculated one from the Alexandria database"}, "ground_state": {"method": "r²SCAN", "program": "dft", "energy_above_hull_meV_per_atom": 59, "magnetic_order": "none"}, "notes_on_the_results": {"notes": ["Four bands meet at the conduction bottom, to within 5 meV.", "The gap of these bands, 0.17 eV, is well under HSE06's with spin–orbit coupling, 0.36, so a light band's mass is probably too light.", "The remaining notes are on the crystal's structure and ground state.", "The crystal lies 59 meV per atom above another structure of this formula, one from the Materials Project in space group C2/c.", "In r²SCAN, a gap as narrow as this crystal's is often half the real one, or less."], "on_the_method": {"known_error": "These bands' gap is far from HSE06's, which our tests don't cover, and a light band's mass can then be off by a factor of two or more."}}, "run_times": {"this_property": ["r²SCAN single point with band energies (12 atoms, 128 k-points, bands at 22 k-points): 10 s on 4 vCPUs (AMD EPYC).", "r²SCAN single point with band energies, 5 runs (12 atoms, 128 k-points): from 8 s (bands at 242 k-points) to 12 s (bands at 320 k-points) on 16 vCPUs (AMD EPYC), summing to 50 s.", "BoltzTraP2, band interpolation and Boltzmann transport (12 atoms, 6 bands, 608 irreducible k-points): 13 s on 4 vCPUs (AMD EPYC).", "Together these used 15 vCPU-minutes."]}}